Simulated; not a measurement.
{"material": "amorphous Si₆₁Ba₃₉ oxide", "nominal_atomic_percent": {"Ba": 14.94, "O": 61.69, "Si": 23.37}, "how_its_cells_were_made": "The learned potential PET-MAD-S 1.6 cooled 6 melts of about 100 atoms (starting temperature 3900 to 4500 K) at 86 to 98 K/ps, with its pressure corrected to DFT's, to 45% of their starting temperature, and then to 300 K in a few ps. VASP, in r²SCAN+rVV10 without spin, then relaxed each glass's atoms and volume at 0 K. Springs kept the hot anions from pairing. So fast a quench leaves more disorder than a real glass has, and the composition may really crystallise or unmix.", "cell": "Number 5 of 6. One cell's values scatter about the glass's.", "atoms_in_the_cell": {"Ba": 15, "O": 61, "Si": 23}, "structure": {"method": "A learned potential's quench, last relaxed in r²SCAN+rVV10 by our DFT code.", "cubic_cell_side_angstrom": 11.64, "positions_angstrom": {"Ba": [[1.24, 5.91, 7.24], [5.71, 2.14, 7.48], [6.7, 2.37, 0.08], [3.81, 5.06, 9.66], [9.28, 11.62, 9.11], [7.41, 6.97, 10.67], [10.78, 8.58, 11.59], [1.18, 11.58, 6.14], [9.98, 2.94, 6.32], [3.71, 8.31, 4.75], [6.45, 0.21, 3.34], [11.6, 6.09, 2.95], [6.55, 4.49, 4.17], [8.27, 8.56, 3.13], [2.32, 2.25, 1.45]], "O": [[9.05, 11.26, 2.83], [8.17, 2.34, 8.97], [4.26, 9.73, 9.18], [6.24, 8.71, 7.03], [1.63, 9.61, 9.77], [2.36, 0.34, 10.53], [5.63, 2.1, 4.93], [11.55, 11.24, 3.74], [6.81, 10.4, 10.05], [6.6, 7.0, 5.06], [0.44, 11.64, 8.52], [6.56, 11.55, 0.79], [8.59, 4.98, 8.67], [3.46, 5.86, 0.6], [9.38, 6.28, 0.88], [0.3, 2.28, 11.13], [7.68, 10.45, 5.62], [5.02, 10.5, 5.41], [3.8, 2.57, 10.89], [7.22, 4.03, 6.65], [1.88, 4.41, 2.66], [6.15, 11.13, 7.74], [11.54, 11.27, 11.01], [6.43, 6.34, 7.77], [3.17, 7.74, 10.62], [9.44, 9.67, 7.45], [11.27, 0.88, 1.6], [3.66, 1.26, 3.33], [4.13, 5.87, 3.15], [2.1, 5.98, 4.77], [5.68, 9.17, 2.85], [8.71, 4.11, 11.07], [4.9, 0.57, 9.7], [10.15, 3.82, 1.71], [10.55, 3.37, 9.2], [9.43, 1.26, 11.3], [11.22, 4.83, 11.26], [0.97, 2.83, 6.75], [2.83, 7.82, 8.02], [8.57, 7.37, 6.81], [1.15, 7.26, 0.79], [1.44, 4.2, 9.51], [2.93, 1.73, 8.42], [11.09, 7.49, 7.57], [10.09, 9.53, 4.97], [10.96, 8.68, 2.73], [5.56, 9.14, 0.15], [3.49, 8.3, 1.57], [8.13, 9.26, 0.45], [6.16, 4.22, 9.19], [5.74, 6.91, 1.41], [5.44, 4.24, 1.43], [10.2, 1.94, 3.65], [7.86, 2.73, 2.59], [9.39, 4.35, 4.16], [3.41, 4.05, 7.32], [3.21, 1.73, 5.97], [3.72, 3.75, 4.43], [9.23, 8.06, 9.43], [9.81, 0.31, 6.3], [1.16, 9.22, 4.72]], "Si": [[5.12, 8.46, 1.55], [2.52, 2.75, 7.14], [2.86, 4.96, 3.79], [8.96, 3.61, 9.5], [9.82, 4.8, 0.45], [3.45, 1.38, 9.91], [5.47, 10.77, 9.2], [4.71, 5.61, 1.63], [9.65, 8.05, 7.87], [2.68, 7.33, 0.49], [6.86, 10.17, 0.08], [10.38, 0.45, 2.94], [9.3, 10.47, 6.04], [1.1, 11.16, 9.86], [9.32, 3.21, 3.02], [6.97, 7.33, 6.57], [10.94, 1.07, 0.03], [7.07, 4.85, 8.01], [2.95, 8.71, 9.31], [6.22, 10.19, 6.38], [11.44, 9.58, 3.97], [4.05, 2.14, 4.6], [0.16, 3.68, 10.24]]}}, "density": {"method": "The volume that VASP's r²SCAN+rVV10 gave after the learned potential's quench.", "known_error": "It was 4% from the measured density (root mean square) in 45 oxide glasses and dense films.", "g_per_cm3": 3.88}, "thermal_conductivity": {"method": "Calculated by the harmonic theory of Allen and Feldman, in r²SCAN+rVV10 without spin, by our plane-wave PAW DFT code. That relaxed the cell's atoms again at its volume, to 0.003 eV/Å, and found its force constants by perturbation theory, at 500 eV and Γ. They were interpolated to 4×4×4 wavevectors, with the long-ranged forces of the Born charges. A mode's diffusivity sums its couplings to the others by the heat flux, and we gave that sum's delta function a Gaussian's standard deviation of 1.2 meV, which is four spacings of the lower half of the modes. The modes have Bose–Einstein statistics, and the structure is frozen at every temperature. Anharmonicity, the long free paths of sound waves, any electrons' heat and a film's interfaces are left out.", "known_error": "It usually reads low, and it failed its check on films. For about 55 bulk oxide glasses at room temperature, it gave a median 0.8 of the measured value, and 0.65 to 1.1 for eight in ten. About a quarter of those were measured as diffusivities, which we multiplied by our own heat capacities. For 19 oxide and nitride films the median was 0.8 too, but that range was 0.5 to 1.6, and it predicted the changes between one laboratory's films no better than assuming none. In–Zn and In–Ga–Zn oxides read 0.45 to 0.75, and no oxide of Hf or Zr could be checked. Other temperatures are nearly unchecked, and the cold values can be much lower still, as Si₃N₄'s was at 100 K.", "at_300_k_w_per_m_k": 0.458, "along_x_y_and_z_at_300_k_w_per_m_k": [0.415, 0.474, 0.486], "by_temperature_w_per_m_k": {"100 K": 0.279, "150 K": 0.349, "200 K": 0.396, "250 K": 0.431, "300 K": 0.458, "400 K": 0.497, "500 K": 0.522, "600 K": 0.538}}, "dielectric_response": {"method": "Perturbation theory in r²SCAN+rVV10 by our DFT code, on a shifted 2×2×2 mesh, with the ions' part from the harmonic modes at Γ. One soft mode can dominate that part in a cell.", "known_error": "These weren't themselves checked against measurements. In 356 oxide cells both constants were a median 2% above those of a method in VASP, whose static constant erred by about 25% against measured oxides. That one was 1.6 to 1.8 times too high for five of nine films with much La or Zr, and only 0.4 to 0.6 of the four highest measured constants, those of Nb₂O₅, SrTa₂O₆, LaLuO₃ and a bismuth borate.", "electronic_dielectric_constant": 2.69, "static_dielectric_constant": 9.9, "mean_born_charges_e": {"Ba": 2.63, "O": -1.81, "Si": 3.08}}, "run_times": ["r²SCAN+rVV10 relaxation, perturbation theory with a field and Allen–Feldman sums in our DFT code (99 atoms): 608 s on 16 vCPUs (AMD EPYC)."]}